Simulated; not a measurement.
{"formula": "Ba2SmOsO6", "space_group": "Fm-3m", "property": "electronic permittivity and Born charges", "method": {"name": "HSE06 perturbation theory, with the ions held, on the structure from r²SCAN, in its magnetic order and averaged over that order's domains", "program": "our DFT code", "known_error": "In our tests of HSE06 on 15 magnetic insulators, beside four in which it gave no value or didn't finish, the electronic permittivity was typically 6% from the measured one, and no crystal's mean error was much over 10%, except in two compounds of Eu, whose values were 20 and 51% too high, but no tested crystal had 4f in the core or had a moment on a 4d or 5d metal."}, "notes": ["The indices and the reflectance, at normal incidence, hold well below the gap and above the vibrations, and the polarisability is by Clausius and Mossotti's relation.", "Tensors have x along a and y in the plane of a and b, and a Born tensor is that of the atom at its site's listed position, with a row for each direction of the field.", "The values leave out spin–orbit coupling.", "The remaining notes are on the crystal's structure and ground state.", "Sm is calculated as trivalent, with its 4f electrons held in the core, so their moment and levels are left out. Its PAW file is pslibrary's, regenerated with an added f projector that was set by agreement with VASP.", "Sm's empty 4f level may really lie below the conduction band, and narrow the gap.", "The ground state's values with spin–orbit coupling are our DFT code's without it, plus the changes that VASP finds in r²SCAN, since our DFT code can't add it with our PAW files that hold 4f electrons in the core.", "The magnetic orders were compared without spin–orbit coupling, which is strong on Os, and can change which is lowest.", "r²SCAN can choose the wrong magnetic order, or give one to a crystal that really has none."], "caution": "Some of these results are doubtful; see the notes after them.", "values": {"electronic_permittivity": 4.78, "refractive_index": 2.19, "principal_refractive_indices": [2.187, 2.187, 2.187], "birefringence": 0.0, "reflectance_below_the_gap": 0.139, "electronic_polarisability_Å3_per_formula_unit": 20.2, "electronic_permittivity_tensor": [[4.78, 0, 0], [0, 4.78, 0], [0, 0, 4.78]], "born_charges_e": [{"site": "Ba", "mean": 2.75}, {"site": "Sm", "mean": 5.19}, {"site": "Os", "mean": 5.74}, {"site": "O", "mean": -2.74, "tensor": [[-4.7, 0, 0], [0, -1.76, 0], [0, 0, -1.76]]}]}, "structure": {"cell": {"a": 8.473}, "sites": [["Ba", "8c", 0.25, 0.25, 0.25], ["Sm", "4a", 0, 0, 0], ["Os", "4b", 0.5, 0.5, 0.5], ["O", "24e", 0.2685, 0, 0]], "relaxed_in": "r²SCAN", "starting_structure": "a calculated one from the Materials Project"}, "ground_state": {"method": "r²SCAN", "program": "our DFT code", "energy_above_hull_meV_per_atom": 0, "magnetic_order_without_4f_moments": "antiferromagnetic"}, "notes_on_the_results": {"notes": ["Where the gap without exact exchange is narrow or closed, as it is here, HSE06's electronic permittivity can be far off.", "The structure's stability wasn't tested in HSE06. In r²SCAN a vibration at Γ is imaginary, at 48i cm⁻¹.", "The remaining notes are on the crystal's structure and ground state.", "Without a U, the gap in r²SCAN of a compound with moments on an open d shell can be several times too narrow."]}, "run_times": {"this_property": ["Our DFT code, HSE06 single point (20 atoms, 36 k-points, spin-polarised): 4.1 min on 16 vCPUs (AMD EPYC).", "Our DFT code, HSE06 DFPT permittivity and Born charges with their ground state (20 atoms, 36 k-points, 144-point k-mesh for the field's response in a reduced basis, 2×2×2 k-mesh for the exact exchange in that response, spin-polarised): 66 min on 32 vCPUs (AMD EPYC).", "Together these used 36 vCPU-hours."]}}